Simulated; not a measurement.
{"formula": "HoMn6Ge6", "space_group": "P6/mmm", "property": "magnetic ground state among collinear orders", "method": {"name": "r²SCAN", "program": "our DFT code", "known_error": "On metals of V to Ni other than oxides and halides in our tests, it told rightly whether a magnet has a net moment or is an antiferromagnet in 82 of 96, made strong magnets' net moments 14% too large on average, and gave moments to 13 of 22 that have no magnetic order. Its competing phases and elements may have used one too. Put on one zero, their energies agreed within 0.13 meV per atom in nine of ten, but about one magnetic run in fifty ended in another state."}, "notes": ["The moments are spins alone, and a site's is that within a sphere whose radius is about 0.4 of its atom's shortest bond.", "A label such as Ge2 counts that element's sites, in the structure's order.", "Ho is calculated as trivalent, with its 4f electrons held in the core, so their moment and levels are left out. Its PAW file is pslibrary's, regenerated with an added f projector that was set by agreement with VASP.", "r²SCAN can give a metal moments that are too large, or that the real one lacks, and can choose the wrong order."], "caution": "Some of these results are doubtful; see the notes after them.", "values": {"magnetic_order_without_4f_moments": "antiferromagnetic", "kind_of_order_is_decided_in_this_method": true, "net_moment_without_4f_moments_μB_per_formula_unit": 0.0, "site_moments_without_4f_moments_μB": {"Mn": [2.45, -2.45], "Ge2": [0.15, -0.15], "Ge3": [0.14, -0.14]}, "list_of_orders": [{"order": "the ground state's order (spins opposed in none of the Mn–Mn pairs at 2.58 Å, none at 4.05 Å and all at 4.11 Å)", "energy_meV_per_magnetic_atom": -18.1}, {"order": "parallel spins", "energy_meV_per_magnetic_atom": 0}, {"order": "spins opposed in none of the Mn–Mn pairs at 2.58 Å, all at 4.05 Å and none at 4.11 Å", "energy_meV_per_magnetic_atom": 21}, {"order": "spins opposed in none of the Mn–Mn pairs at 2.58 Å, all at 4.05 Å and all at 4.11 Å", "energy_meV_per_magnetic_atom": 28}]}, "structure": {"cell": {"a": 5.173, "c": 8.132}, "sites": [["Ho", "1a", 0, 0, 0], ["Mn", "6i", 0.5, 0, 0.2513], ["Ge", "2c", "1/3", "2/3", 0], ["Ge", "2d", "1/3", "2/3", 0.5], ["Ge", "2e", 0, 0, 0.344]], "relaxed_in": "r²SCAN", "starting_structure": "a calculated one from the Materials Project"}, "ground_state": {"method": "r²SCAN", "program": "our DFT code", "energy_above_hull_meV_per_atom": 23}, "notes_on_the_results": {"notes": ["By their coarse meshes of k-points, the list's energies can be several meV off.", "Spins are parallel out to 4.05 Å, and opposed in all of the Mn–Mn pairs at 4.09 Å and in none at 4.48 Å. The spins form (001) layers 4.1 Å apart, two up and two down.", "This is the lowest state found from 19 collinear starts. The list's distances and energies, per Mn, are from rougher runs with fewer k-points, on the structure relaxed from parallel spins. With the two compared states relaxed and with the full k-points, this state lies 19.0 meV per Mn below parallel spins. The list leaves out further states, from +77 up."]}}